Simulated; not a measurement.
{"material": "amorphous SiO₂/largely crystalline HfO₂ with an oxide layer of 75% Mo and 25% La", "family": "dipole layers between amorphous silica and largely crystalline hafnia", "design": {"dopant": "Mo", "codopant": "La", "share": 25}, "added_cations_1e14_per_cm2": {"La": 1.81, "Mo": 5.44}, "method": "Learned potentials made this structure. NEP89 quenched the two films, and PET-MAD relaxed them, and then, with every mass set to 25 u, melted the middle of the stack at 5000 K, held it at 3200 K for 4.5 ps, cooled it to 1400 K in 9 ps and then to 100 K, and relaxed it. r²SCAN at 500 eV (PAW, Γ point, dipole correction) then relaxed it for up to 12 steps, towards 0.12 eV/Å. Atoms tagged 0 stayed where the potentials put them, and those tagged 2 moved as one body. The undoped stacks' and crystalline oxides' values were calculated beforehand in the DFT code, with the same PAW files. A threshold shift is the vacuum step of a blank, which is the same stack with a layer of HfO₂, less this stack's.", "check_against_measurements": "This method missed its check: for six elements, differences between mean shifts were 0.32 V off, where 0.25 was allowed and predicting no change gives 0.44. That supports a large change's direction, and not its size. The other quantities are unchecked. No measured shift was compared for Mo.", "limits": "There is no silicon channel, gate metal or fixed charge, and the layer was put at the interface by hand. The potentials have no explicit long-range electrostatics. PET-MAD's energies favour large dipoles more than r²SCAN's do, so it probably exaggerates differences between layers. The slab's free faces can set its gap. The melt's height is fixed by an assumed volume for each oxide, which the added thickness mostly repeats.", "note": "This is one small glass. Its step scatters from glass to glass by 0.6 to 1.2 V, depending on the layer, so only the mean of many is a prediction. A state's shares are as the DFT code divides it among the atoms, and another division would give other shares.", "zero_of_the_shifts": "The blank only adds HfO₂ to HfO₂, which should shift nothing, yet its vacuum step lies 0.26 ± 0.05 V from that of the stack with no layer, for an unknown cause. So the zero of these shifts is unsure by about that much, and those from the blank were mostly more negative than the measured ones.", "threshold_shift_of_all_cells_V": {"mean": -0.326, "standard_error": 0.084, "cells": 125, "mean_from_the_stack_with_no_layer": -0.053}, "r2SCAN": {"vacuum_step_hafnia_less_silica_eV": -1.607, "slab_gap_eV": 2.09, "highest_filled_state_shares": {"O": 0.93, "Si": 0.03, "Hf": 0.0, "Mo": 0.0, "La": 0.04}, "lowest_empty_state_shares": {"O": 0.39, "Si": 0.0, "Hf": 0.04, "Mo": 0.57, "La": 0.0}, "threshold_shift_V": 0.641, "largest_force_left_eV_per_angstrom": 0.088, "dopants": {"La": {"effective_coordination_number": 4.69, "oxygen_bond_angstrom": 2.394, "share_of_its_oxygens_on_Si": 0.27, "share_of_its_oxygens_on_Hf": 0.27}, "Mo": {"effective_coordination_number": 4.46, "oxygen_bond_angstrom": 1.826, "share_of_its_oxygens_on_Si": 0.08, "share_of_its_oxygens_on_Hf": 0.58}}, "Si_O_Si_bridges": 45, "oxygens_on_one_Si": 6, "O_O_bonds": 0}, "HSE06_on_that_structure": {"vacuum_step_hafnia_less_silica_eV": -1.778, "slab_gap_eV": 3.088}, "structure_from_the_learned_potentials": {"cell_angstrom": [10.5, 10.5, 30.0], "elements": "O Si Si Si O O O Si O O O O O O O Si O O Si Si O O Si O O Si O O Si O Si O Si O Si O O O Si O O O O O Si Si O O O Si O O O O Si O O Si O O O O O Si O Si O Si Si Si O O O O Hf O O O Hf Hf O Hf O Hf Hf O O Hf O O O O Hf O O O O Hf Hf O O O Hf O O Hf O O O O Hf O Hf Hf O O Hf Hf Hf O O O O O O O O O Hf O O Hf Hf Hf Hf O O O O Hf O O O O Mo O O O La Mo O Mo Mo O O O O O O O O O O O O Mo La O Mo O O O O", "tags": "00010101100101010011101101110001011110000001000010010101011110101100010112121211111222221212111212222222112122211212121121221211112122121122211111111111111111111111111111111", "positions_angstrom": [[7.743, 0.365, 5.339], [9.655, 6.299, 7.958], [7.18, 1.645, 6.214], [0.286, 7.268, 10.55], [1.966, 5.513, 5.541], [2.283, 3.532, 9.349], [10.245, 7.582, 7.173], [3.063, 8.229, 9.439], [2.178, 1.397, 10.656], [6.762, 8.245, 5.144], [7.498, 1.3, 7.792], [1.789, 7.347, 9.954], [8.402, 5.485, 7.307], [5.754, 0.09, 11.844], [0.429, 5.288, 7.879], [0.668, 3.084, 13.752], [3.124, 0.401, 6.565], [3.268, 7.054, 7.303], [1.972, 0.971, 12.186], [1.227, 6.178, 13.352], [8.355, 9.991, 12.249], [9.973, 4.476, 5.588], [4.378, 6.898, 13.45], [2.738, 6.725, 13.332], [5.882, 6.712, 7.132], [9.93, 9.665, 12.138], [7.915, 1.779, 11.232], [7.313, 10.088, 9.86], [1.796, 0.036, 7.435], [5.55, 1.588, 6.015], [4.544, 6.226, 7.89], [3.197, 0.035, 12.648], [3.195, 3.532, 7.982], [9.642, 6.658, 9.542], [9.102, 2.937, 11.396], [9.818, 2.824, 12.877], [8.247, 4.292, 11.509], [1.057, 1.199, 8.33], [6.973, 10.341, 8.341], [4.412, 6.795, 5.005], [4.245, 4.676, 7.508], [9.366, 8.758, 5.153], [4.045, 2.17, 8.091], [4.716, 8.424, 12.96], [7.913, 9.271, 5.734], [8.308, 4.665, 5.91], [7.144, 5.593, 5.106], [2.264, 9.379, 8.481], [0.402, 6.479, 11.971], [2.872, 6.86, 5.726], [5.365, 10.351, 7.983], [4.316, 7.033, 9.311], [7.734, 9.245, 7.382], [3.807, 9.156, 10.553], [6.051, 6.814, 5.52], [10.313, 2.712, 10.258], [7.751, 3.126, 5.884], [7.285, 0.289, 11.328], [0.417, 2.676, 15.278], [9.216, 7.254, 16.727], [3.721, 9.187, 17.688], [1.903, 3.441, 6.97], [4.935, 6.676, 14.961], [0.908, 4.65, 6.447], [5.202, 5.852, 12.528], [4.395, 9.654, 11.979], [0.64, 10.018, 6.464], [0.274, 8.526, 5.973], [4.538, 0.976, 7.133], [1.266, 2.238, 9.615], [1.712, 7.989, 5.335], [3.156, 2.483, 16.064], [3.036, 5.714, 17.143], [2.172, 5.788, 23.174], [5.159, 2.19, 20.615], [10.145, 2.293, 22.967], [6.274, 0.638, 21.442], [2.172, 9.288, 23.176], [1.907, 2.1, 20.291], [0.119, 5.638, 20.809], [9.77, 1.331, 17.316], [7.08, 5.69, 20.484], [1.922, 2.223, 13.184], [3.638, 9.287, 24.574], [6.302, 0.544, 23.472], [7.418, 2.295, 23.175], [4.89, 5.793, 22.99], [6.302, 7.542, 23.472], [10.282, 5.921, 18.86], [4.933, 0.541, 24.947], [5.515, 3.137, 14.49], [7.748, 4.044, 24.991], [7.231, 9.443, 20.776], [1.016, 3.948, 21.384], [7.578, 0.1, 18.542], [7.415, 9.294, 23.177], [10.474, 9.609, 18.568], [3.638, 2.287, 24.574], [8.895, 2.292, 24.555], [10.187, 7.543, 24.922], [7.747, 0.545, 24.99], [10.143, 5.792, 22.967], [3.637, 5.787, 24.572], [4.89, 9.293, 22.991], [1.01, 0.545, 21.39], [9.042, 2.328, 21.096], [2.49, 7.537, 24.99], [3.553, 0.909, 20.985], [2.49, 4.037, 24.99], [4.933, 7.539, 24.947], [1.058, 0.538, 23.455], [10.266, 8.892, 13.514], [8.626, 8.907, 17.789], [1.058, 4.037, 23.452], [8.855, 0.236, 21.07], [2.49, 0.537, 24.995], [1.344, 1.862, 16.839], [8.895, 5.791, 24.554], [0.024, 9.416, 20.618], [2.064, 1.044, 18.596], [10.188, 4.039, 24.923], [6.038, 4.136, 21.329], [10.186, 0.542, 24.922], [4.933, 4.041, 24.948], [3.508, 7.424, 21.407], [4.891, 2.294, 22.991], [5.305, 3.926, 17.119], [3.522, 3.478, 20.532], [3.743, 9.333, 21.032], [0.538, 7.557, 21.347], [2.173, 2.286, 23.176], [3.869, 5.539, 20.948], [1.057, 7.538, 23.452], [8.894, 9.292, 24.555], [5.465, 10.211, 17.897], [7.417, 5.793, 23.175], [6.76, 7.493, 21.391], [8.797, 4.625, 20.897], [7.748, 7.542, 24.989], [6.302, 4.043, 23.473], [10.143, 9.292, 22.967], [5.202, 5.926, 19.596], [8.972, 3.698, 17.947], [5.13, 1.469, 18.798], [1.562, 5.351, 17.967], [5.362, 9.293, 19.861], [7.523, 2.446, 19.727], [5.262, 0.749, 16.183], [6.978, 4.901, 13.301], [8.942, 5.338, 17.264], [1.608, 3.558, 18.204], [9.435, 7.974, 14.862], [8.263, 1.893, 18.033], [7.226, 2.191, 16.717], [0.461, 0.373, 12.192], [2.1, 5.74, 19.753], [8.065, 7.264, 14.119], [1.516, 10.346, 16.42], [0.384, 6.805, 14.64], [2.086, 9.181, 19.842], [1.162, 4.608, 13.615], [9.025, 9.475, 15.797], [1.474, 7.716, 17.478], [7.892, 5.108, 15.88], [0.248, 5.184, 16.635], [1.89, 9.338, 17.89], [5.416, 6.428, 17.11], [6.641, 8.537, 17.422], [4.958, 2.576, 16.042], [8.683, 8.414, 19.818], [7.63, 5.934, 18.511], [10.34, 2.226, 19.772], [10.237, 8.763, 10.852]]}, "structure_after_r2SCAN": {"cell_angstrom": [10.5, 10.5, 30.0], "elements": "O Si Si Si O O O Si O O O O O O O Si O O Si Si O O Si O O Si O O Si O Si O Si O Si O O O Si O O O O O Si Si O O O Si O O O O Si O O Si O O O O O Si O Si O Si Si Si O O O O Hf O O O Hf Hf O Hf O Hf Hf O O Hf O O O O Hf O O O O Hf Hf O O O Hf O O Hf O O O O Hf O Hf Hf O O Hf Hf Hf O O O O O O O O O Hf O O Hf Hf Hf Hf O O O O Hf O O O O Mo O O O La Mo O Mo Mo O O O O O O O O O O O O Mo La O Mo O O O O", "tags": "00010101100101010011101101110001011110000001000010010101011110101100010112121211111222221212111212222222112122211212121121221211112122121122211111111111111111111111111111111", "positions_angstrom": [[7.743, 0.365, 5.339], [9.655, 6.299, 7.958], [7.18, 1.645, 6.214], [0.305, 7.182, 10.536], [1.966, 5.513, 5.541], [2.297, 3.495, 9.364], [10.245, 7.582, 7.173], [3.056, 8.204, 9.416], [2.22, 1.292, 10.632], [6.762, 8.245, 5.144], [7.498, 1.3, 7.792], [1.788, 7.303, 9.906], [8.402, 5.485, 7.307], [5.796, -0.058, 11.874], [0.429, 5.288, 7.879], [0.687, 2.875, 13.718], [3.124, 0.401, 6.565], [3.268, 7.054, 7.303], [2.047, 0.839, 12.16], [1.258, 5.978, 13.292], [8.403, 9.928, 12.237], [9.973, 4.476, 5.588], [4.415, 6.651, 13.276], [2.781, 6.476, 13.248], [5.882, 6.712, 7.132], [9.968, 9.554, 12.17], [7.898, 1.707, 11.243], [7.325, 10.048, 9.85], [1.796, 0.036, 7.435], [5.55, 1.588, 6.015], [4.544, 6.226, 7.89], [3.259, -0.094, 12.663], [3.195, 3.532, 7.982], [9.63, 6.615, 9.544], [9.137, 2.816, 11.399], [9.826, 2.602, 12.873], [8.34, 4.197, 11.495], [1.057, 1.199, 8.33], [6.973, 10.341, 8.341], [4.412, 6.795, 5.005], [4.245, 4.676, 7.508], [9.366, 8.758, 5.153], [4.045, 2.17, 8.091], [4.717, 8.218, 12.89], [7.913, 9.271, 5.734], [8.308, 4.665, 5.91], [7.144, 5.593, 5.106], [2.264, 9.379, 8.481], [0.451, 6.343, 11.923], [2.872, 6.86, 5.726], [5.365, 10.351, 7.983], [4.318, 7.015, 9.307], [7.734, 9.245, 7.382], [3.811, 9.115, 10.534], [6.051, 6.814, 5.52], [10.351, 2.604, 10.281], [7.751, 3.126, 5.884], [7.309, 0.198, 11.335], [0.463, 2.352, 15.215], [9.148, 6.738, 16.535], [3.593, 8.729, 17.611], [1.903, 3.441, 6.97], [5.049, 6.26, 14.729], [0.908, 4.65, 6.447], [5.188, 5.661, 12.262], [4.434, 9.512, 11.973], [0.64, 10.018, 6.464], [0.274, 8.526, 5.973], [4.538, 0.976, 7.133], [1.308, 2.184, 9.631], [1.712, 7.989, 5.335], [3.212, 1.866, 15.93], [2.994, 5.229, 16.94], [2.051, 5.24, 23.022], [5.064, 1.636, 20.43], [10.024, 1.744, 22.816], [6.194, 0.122, 21.289], [2.052, 8.74, 23.025], [1.811, 1.543, 20.18], [0.038, 5.091, 20.632], [9.781, 0.854, 17.164], [6.99, 5.153, 20.321], [1.99, 2.115, 13.122], [3.518, 8.739, 24.423], [6.182, -0.004, 23.321], [7.297, 1.747, 23.023], [4.769, 5.245, 22.838], [6.182, 6.994, 23.321], [10.22, 5.41, 18.689], [4.812, -0.007, 24.795], [5.529, 2.632, 14.382], [7.628, 3.496, 24.839], [7.136, 8.896, 20.666], [0.948, 3.424, 21.232], [7.523, -0.457, 18.353], [7.294, 8.746, 23.026], [10.368, 9.052, 18.429], [3.517, 1.738, 24.423], [8.774, 1.744, 24.403], [10.066, 6.994, 24.77], [7.626, -0.003, 24.838], [10.023, 5.243, 22.816], [3.516, 5.239, 24.42], [4.769, 8.744, 22.84], [0.903, -0.006, 21.25], [8.916, 1.785, 20.938], [2.369, 6.988, 24.839], [3.463, 0.355, 20.835], [2.37, 3.489, 24.838], [4.813, 6.99, 24.796], [0.938, -0.011, 23.304], [10.212, 8.738, 13.535], [8.503, 8.249, 17.695], [0.937, 3.489, 23.301], [8.761, -0.3, 20.913], [2.369, -0.011, 24.844], [1.372, 1.361, 16.671], [8.774, 5.243, 24.403], [-0.071, 8.856, 20.473], [1.954, 0.547, 18.472], [10.068, 3.491, 24.772], [5.945, 3.58, 21.165], [10.065, -0.006, 24.771], [4.813, 3.493, 24.797], [3.424, 6.859, 21.24], [4.77, 1.746, 22.84], [5.306, 3.324, 17.028], [3.426, 2.914, 20.336], [3.64, 8.769, 20.861], [0.446, 6.999, 21.201], [2.052, 1.738, 23.025], [3.785, 4.98, 20.759], [0.937, 6.99, 23.301], [8.773, 8.744, 24.403], [5.391, 9.633, 17.736], [7.296, 5.244, 23.024], [6.648, 6.936, 21.249], [8.709, 4.101, 20.732], [7.627, 6.994, 24.838], [6.182, 3.495, 23.322], [10.022, 8.744, 22.816], [5.126, 5.363, 19.422], [8.913, 3.167, 17.746], [5.059, 0.892, 18.625], [1.515, 4.876, 17.767], [5.289, 8.759, 19.74], [7.465, 1.904, 19.505], [5.306, 0.149, 16.005], [6.879, 4.644, 13.164], [8.895, 4.799, 17.106], [1.53, 3.093, 17.94], [9.418, 7.641, 14.764], [8.236, 1.292, 17.848], [7.227, 1.603, 16.505], [0.554, 0.212, 12.233], [2.033, 5.205, 19.567], [8.14, 6.868, 13.917], [1.426, 9.818, 16.265], [0.484, 6.64, 14.6], [1.969, 8.648, 19.71], [1.106, 4.421, 13.588], [8.86, 9.028, 15.801], [1.394, 7.183, 17.326], [7.759, 4.652, 15.762], [0.172, 4.737, 16.436], [1.757, 8.818, 17.738], [5.427, 5.774, 16.905], [6.527, 7.922, 17.34], [5.016, 1.987, 15.909], [8.598, 7.853, 19.74], [7.602, 5.436, 18.375], [10.245, 1.722, 19.652], [10.261, 8.663, 10.88]]}, "run_times": ["melt and quench of 2 cells with the learned potential PET-MAD, 64 runs (173 atoms): 2,351 to 5,609 s each on 4 vCPUs (AMD EPYC, Intel Xeon).", "r²SCAN relaxation, 127 runs (173 atoms): 161 to 933 s each on 16 vCPUs (AMD EPYC, Intel Xeon).", "HSE06 single point, 4 runs (173 atoms): 524 to 1,061 s each on 16 vCPUs (AMD EPYC, Intel Xeon)."]}